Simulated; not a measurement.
{"formula": "KAg(SO4)2", "space_group": "P-1", "property": "spin–orbit splittings at the band edges", "method": {"name": "r²SCAN with spin–orbit coupling", "program": "dft", "known_error": "In our tests on 11 semiconductors with no atom heavier than tellurium, r²SCAN's split-off energies were typically 5% under the measured ones (in Carrier and Wei, arXiv:cond-mat/0403409), while its gaps are usually too narrow, and its spin splittings have had only one test against measurement (Sakano et al., arXiv:1205.3005)."}, "notes": ["The bands, and so the gap, were made self-consistent with spin–orbit coupling, with no atom moved.", "The crystal has an inversion, which with time reversal keeps every level twofold, so no band's spins are split.", "Coordinates of k are in the reciprocal axes of the conventional cell.", "The remaining notes are on the crystal's structure and ground state.", "In our tests on oxides and fluorides of Cu or Ag that is beyond divalent, the gap in r²SCAN was typically 45 to 65% narrower than HSE06's, which may itself be too wide."], "structure": {"cell": {"a": 4.413, "b": 4.926, "c": 8.602, "alpha": 76.87, "beta": 85.49, "gamma": 69.19}, "sites": [["K", "1a", 0, 0, 0], ["Ag", "1b", 0, 0, 0.5], ["S", "2i", 0.4132, 0.3587, 0.2717], ["O", "2i", 0.2138, 0.3062, 0.4192], ["O", "2i", 0.2548, 0.8878, 0.7046], ["O", "2i", 0.2864, 0.3323, 0.1277], ["O", "2i", 0.4357, 0.6467, 0.2673]], "relaxed_in": "r²SCAN", "starting_structure": "a calculated one from the Open Quantum Materials Database"}, "values": {"r²SCAN_gap_without_the_coupling_eV": 1.15, "r²SCAN_gap_with_the_coupling_eV": 1.16, "valence_top_at": "zone-boundary point k = (0.5, 0.5, 0.5)", "conduction_bottom_at": "near k = (0.15, 0.16, −0.06)", "valence_spin_splitting_meV": 0, "valence_spin_splitting_coefficient_α_eV_Å": 0, "conduction_spin_splitting_meV": 0, "conduction_spin_splitting_coefficient_α_eV_Å": 0}, "ground_state": {"method": "r²SCAN", "program": "dft", "energy_above_hull_meV_per_atom": 23, "magnetic_order": "none"}, "notes_on_the_results": {"notes": ["Without the coupling, neither edge is a threefold level that lies clear of the other bands, so no split-off energy is given."]}, "run_times": {"this_property": ["r²SCAN+SOC single point with band energies (12 atoms, 75 k-points, with a search for the band edges over many further k-points): 9 s on 16 vCPUs (AMD EPYC)."]}}